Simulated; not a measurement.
{"formula": "C13H13F3O3S", "space_group": "Cc", "property": "relaxed structure and formation energy", "method": {"name": "r²SCAN+rVV10", "program": "dft", "known_error": "On molecular and organic crystals with hydrogen in our tests, none with a Hubbard U, it put 14 formation energies 0.1 eV per atom below their measured enthalpies, and made volumes 5% too small, on average. Its competing phases and elements may have used any of our builds. Put on one zero, their energies agreed within 0.13 meV per atom in nine of ten, but about one magnetic run in fifty ended in another state."}, "notes": ["The hull is built from a list of measured and predicted phases of these elements, in the same method. Most of those were relaxed by a learned potential and then loosely by DFT, which in a few left the potential's cell as it was.", "The formation energy leaves out zero-point energy, which matters with so much hydrogen.", "The cohesive energy is relative to free atoms, and not to free molecules.", "An organic compound can lie far above the hull and still keep, since its bonds change only over high barriers.", "The groups are judged by their atoms' distances, and leave out bonds to metals.", "A label such as C1 counts that element's sites, in the structure's order.", "The formation energy is relative to graphite, H₂ molecules, O₂ molecules, orthorhombic S₈ and F₂ molecules.", "Our list of phases has no other structure of this formula, so none was compared.", "In a crystal of molecules, the gap in r²SCAN+rVV10 was typically 35 to 45% narrower than by G₀W₀ in our tests."], "structure": {"cell": {"a": 12.38, "b": 11.787, "c": 9.322, "beta": 102.89}, "sites": [["C", "4a", 0, 0.0094, 0], ["C", "4a", 0.0271, 0.3974, 0.4625], ["C", "4a", 0.1023, 0.2679, 0.8343], ["C", "4a", 0.1361, 0.4035, 0.5182], ["C", "4a", 0.142, 0.3121, 0.9717], ["C", "4a", 0.1746, 0.1865, 0.7952], ["C", "4a", 0.2108, 0.4098, 0.4183], ["C", "4a", 0.2679, 0.1704, 0.9046], ["C", "4a", 0.3165, 0.0334, 0.3958], ["C", "4a", 0.3592, 0.089, 0.9066], ["C", "4a", 0.3951, 0.4468, 0.4013], ["C", "4a", 0.4444, 0.2276, 0.743], ["C", "4a", 0.4491, 0.1117, 0.8151], ["H", "4a", 0.0197, 0.2598, 0.2029], ["H", "4a", 0.0349, 0.071, 0.0852], ["H", "4a", 0.0244, 0.2931, 0.7635], ["H", "4a", 0.0616, -0.0069, 0.935], ["H", "4a", 0.1059, 0.3747, 0.0309], ["H", "4a", 0.1588, 0.1417, 0.6914], ["H", "4a", 0.1682, 0.4157, 0.635], ["H", "4a", 0.3602, 0.5063, 0.3132], ["H", "4a", 0.3729, 0.2341, 0.6508], ["H", "4a", 0.408, 0.3658, 0.3506], ["H", "4a", 0.4382, 0.295, 0.8212], ["H", "4a", 0.4578, 0.0441, 0.7385], ["H", "4a", 0.4838, 0.4304, 0.0529], ["O", "4a", 0.1843, 0.4014, 0.2845], ["O", "4a", 0.3155, 0.43, 0.4919], ["O", "4a", 0.446, 0.0956, 0.0422], ["S", "4a", 0.2676, 0.256, 0.0539], ["F", "4a", 0.2401, 0.0504, 0.2717], ["F", "4a", 0.2704, 0.0586, 0.5097], ["F", "4a", 0.3986, 0.1086, 0.399]], "relaxed_in": "r²SCAN+rVV10", "before_relaxation": {"source": "a measured one from the Crystallography Open Database", "space_group": "Cc", "cell": {"a": 12.491, "b": 12.063, "c": 9.535, "beta": 103.73}, "sites": [["C", "4a", 0, 0.0174, 0], ["C", "4a", 0.0286, 0.4007, 0.4581], ["C", "4a", 0.109, 0.2716, 0.8329], ["C", "4a", 0.1363, 0.4073, 0.5132], ["C", "4a", 0.1506, 0.3101, 0.9686], ["C", "4a", 0.1766, 0.1883, 0.787], ["C", "4a", 0.2112, 0.4102, 0.4151], ["C", "4a", 0.2706, 0.1695, 0.9005], ["C", "4a", 0.317, 0.0309, 0.3883], ["C", "4a", 0.3608, 0.088, 0.9021], ["C", "4a", 0.3954, 0.4416, 0.4027], ["C", "4a", 0.4447, 0.2241, 0.7425], ["C", "4a", 0.4491, 0.1107, 0.8128], ["H", "4a", 0.011, 0.2649, 0.206], ["H", "4a", 0.0252, 0.0705, 0.0787], ["H", "4a", 0.0415, 0.2971, 0.7733], ["H", "4a", 0.0565, 0.0095, 0.9448], ["H", "4a", 0.115, 0.3646, 0.0135], ["H", "4a", 0.1606, 0.1523, 0.6958], ["H", "4a", 0.1648, 0.4101, 0.6148], ["H", "4a", 0.3685, 0.4952, 0.3236], ["H", "4a", 0.3793, 0.2289, 0.6622], ["H", "4a", 0.408, 0.3695, 0.3598], ["H", "4a", 0.4411, 0.2816, 0.8138], ["H", "4a", 0.4551, 0.0487, 0.7454], ["H", "4a", 0.4869, 0.4453, 0.0403], ["O", "4a", 0.1842, 0.4001, 0.285], ["O", "4a", 0.3153, 0.4293, 0.4893], ["O", "4a", 0.4481, 0.0922, 0.0358], ["S", "4a", 0.2729, 0.2505, 0.0497], ["F", "4a", 0.2425, 0.0452, 0.2634], ["F", "4a", 0.2688, 0.0565, 0.4954], ["F", "4a", 0.3974, 0.105, 0.3928]]}}, "values": {"formation_energy_eV_per_atom": -0.39, "energy_above_hull_meV_per_atom": 268, "cohesive_energy_eV_per_atom": 4.78, "band_gap_eV": 4.05, "gap_is_direct": false, "least_direct_gap_eV": 4.09, "density_g_per_cm3": 1.53, "volume_Å3_per_atom": 10.04, "magnetic_order": "none", "covalent_groups_of_non_metals_per_formula_unit": {"C13H13F3O3S": 1}, "dimensions_of_bonding": 0, "is_polar": true, "nearest_neighbours_Å": {"C–H": 1.08, "C–O": 1.22, "C–C": 1.34, "C–F": 1.34, "C–S": 1.71}, "neighbours": {"C1 and C12": "3 H at 1.09 Å and 1 C at 1.51 to 1.52 Å", "C2": "2 C at 1.34 and 1.50 Å and 1 O at 1.38 Å", "C3, C4 and C6": "1 H at 1.08 Å and 2 C at 1.34 to 1.45 Å (C–C–C 112 to 119°)", "C5": "1 H at 1.08 Å, 1 C at 1.37 Å and 1 S at 1.71 Å (C–C–S 112°)", "C7": "2 O at 1.22 and 1.35 Å and 1 C at 1.45 Å", "C8": "2 C at 1.37 and 1.48 Å (128° apart) and 1 S at 1.72 Å", "C9": "3 F (2 at 1.34 and 1 at 1.35 Å) and 1 C at 1.53 Å", "C10": "1 O at 1.47 Å and 3 C (1 at 1.48, 1 at 1.53 and 1 at 1.57 Å)", "C11": "2 H at 1.09 Å (108° apart), 1 O at 1.45 Å and 1 C at 1.51 Å (O–C–C 107°)", "C13": "1 H at 1.09 Å and 3 C (1 at 1.50, 1 at 1.52 and 1 at 1.57 Å)", "H1, H2, H3, H4, H5, H6, H7, H8, H9, H10, H11, H12 and H13": "1 C at 1.08 to 1.09 Å", "O1": "1 C at 1.22 Å", "O2 and O3": "2 C at 1.35 to 1.47 Å (91 to 116° apart)", "S": "2 C at 1.71 and 1.72 Å (92° apart)", "F1, F2 and F3": "1 C at 1.34 to 1.35 Å"}, "lowest_mixture_of_other_formulas": [{"formula": "(H3O)F", "space_group": "Pnma", "share_of_atoms": 0.455, "formation_energy_eV_per_atom": -1.363, "structure_is_from": "the Materials Project"}, {"formula": "C", "share_of_atoms": 0.364}, {"formula": "CH4", "space_group": "I-43m", "share_of_atoms": 0.151, "formation_energy_eV_per_atom": -0.258, "structure_is_from": "the Materials Project"}, {"formula": "S", "share_of_atoms": 0.03}], "energy_above_that_mixture_meV_per_atom": 268}, "measured": ["Measured at 100 K: a = 12.491 Å, b = 12.063 Å, c = 9.535 Å and β = 103.73° (Chem.Commun., 2013; COD 7109048). The relaxed volume is 5.0% smaller. In the measured cell, the relaxed fractional coordinates put every atom but H within 0.11 Å of its measured place, and every H within 0.27 Å. A measured place of H is often rough, above all where it was found with X-rays, which hardly see H and put it too near the atom that it is bonded to."], "notes_on_the_results": {"notes": ["DFT reaches this structure both by itself and after a learned potential has taken the relaxation's first steps. No distortion of lower symmetry was looked for, except any that an order of spins or orbitals brings, so the crystal may be unstable against one.", "The strongest bonds, judged by their lengths, form separate C₁₃H₁₃O₃SF₃ groups, and the shortest contact between those is H–O at 2.37 Å. Between atoms other than H it is F–F at 2.86 Å.", "No moments survive from a start with parallel spins.", "The band gap is indirect, from the zone-boundary point k = (0, 0, 0.5) to the zone-boundary point k = (1, 0, 0). The least direct gap lies at Γ. Here k is in the reciprocal axes of the conventional cell."]}, "run_times": {"relaxation_and_ground_state": ["The learned potential PET-MAD, first guess at the structure, which DFT may not use (66 atoms): 37 s on 4 vCPUs (AMD EPYC).", "r²SCAN+rVV10 single point, 2 runs (66 atoms, 18 k-points, spin-polarised): 26 to 31 s each on 16 vCPUs (Intel Xeon).", "r²SCAN+rVV10 relaxation, 3 runs (66 atoms): from 38 s (60 k-points, 2 steps) to 78 s (18 k-points, 15 steps) on 16 vCPUs (Intel Xeon), summing to 2.6 min.", "r²SCAN+rVV10 single point with band energies, 2 runs (66 atoms, 18 k-points): 39 s (bands at 36 k-points) and 41 s (bands at 58 k-points) on 16 vCPUs (Intel Xeon).", "Together these used 81 vCPU-minutes."]}}